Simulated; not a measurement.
{"formula": "BaDy2CoO5", "space_group": "Immm", "property": "band gap", "method": {"name": "HSE06, without phonons or spin–orbit coupling", "program": "our DFT code", "known_error": "In our tests on 44 magnetic insulators of 3d metals, HSE06 missed the measured gap, mostly an edge of absorption, by 0.7 eV on average, and was usually too wide."}, "notes": ["Whether the gap is direct is judged in the zone of the magnetic cell, which is twice as large as the crystal's primitive cell and folds its bands.", "Real 4f levels can lie within the gap, and absorb light below it.", "Excitations within a partly filled d shell can absorb light far below this gap.", "The remaining notes are on the crystal's structure and ground state.", "A real form can lie above another if it is made at high pressure or temperature. DFT can also misrank two forms, as r²SCAN puts rutile above anatase, and hcp Co above bcc.", "Dy is calculated as trivalent, with its 4f electrons held in the core, so their moment and levels are left out. Its PAW file is pslibrary's, regenerated with an added f projector that was set by agreement with VASP.", "r²SCAN+U can choose the wrong magnetic order, or give one to a crystal that really has none."], "caution": "The crystal's structure or ground state is in some doubt; see the notes after the results.", "values": {"band_gap_eV": 3.18, "gap_type": "direct", "least_direct_gap_eV": 3.18, "sizes_of_the_largest_moments_within_atomic_spheres_μB": {"Co": 2.47}}, "structure": {"cell": {"a": 3.747, "b": 5.772, "c": 11.476}, "sites": [["Ba", "2a", 0, 0, 0], ["Dy", "4j", 0.5, 0, 0.2965], ["Co", "2c", 0.5, 0.5, 0], ["O", "2d", 0.5, 0, 0.5], ["O", "8l", 0, 0.241, 0.3491]], "relaxed_in": "r²SCAN+U (U = 2.3 eV on Co)", "starting_structure": "a measured one from the Crystallography Open Database"}, "ground_state": {"method": "r²SCAN+U", "program": "our DFT code", "energy_above_hull_meV_per_atom": 12, "band_gap_eV": 2.38, "magnetic_order_without_4f_moments": "antiferromagnetic"}, "notes_on_the_results": {"notes": ["The remaining notes are on the crystal's structure and ground state.", "The crystal lies 12 meV per atom above another structure of this formula, one from the Materials Project in space group Pnma."]}, "run_times": {"this_property": ["Our DFT code, HSE06 single point with band energies (18 atoms, 30 k-points, bands at 4 k-points, spin-polarised): 4.5 min on 16 vCPUs (AMD EPYC)."]}}